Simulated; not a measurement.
{"series": "The Σ11 (113)[1-10] symmetric tilt boundary in fcc crystals", "what_changes": "the crystal", "about": "These values are gathered from the members' own records, and the series may have further members that aren't given here. A pair of members is compared in the methods that have both. The methods disagree on it if two put it in opposite orders, each by more than any stated margin, and it's otherwise too close to tell if one is within that margin. Signs are counted likewise. A percentage is null where the mean size is within the margin. Agreement between methods doesn't show that they're right.", "quantities": [{"quantity": "the boundary's energy, in J/m²", "methods_and_checks": [{"for": ["Ag", "Al", "Au", "Cu", "Ir", "Rh"], "about": "DFT at 0 K in the DFT code, on the lowest form that a search with potentials found, but for any that was set aside. r²SCAN relaxed it, and PBEsol and RPBE are single points, scaled to their own bulk volumes. The parted faces keep the boundary's repeat, with no larger reconstruction, and may keep part of the boundary. This sort missed its lab check, of clean boundaries in metals. The median of three of our higher-energy boundaries stood for a polycrystal. The energies were measured hot, and ours are at 0 K. Works of separation are unchecked."}, {"for": ["Co", "Ni", "Pd", "Pt"], "about": "DFT at 0 K in the DFT code, on the lowest form that a search with potentials found, but for any that was set aside. The parted faces keep the boundary's repeat, with no larger reconstruction, and may keep part of the boundary. This sort missed its lab check, of clean boundaries in metals. The median of three of our higher-energy boundaries stood for a polycrystal. The energies were measured hot, and ours are at 0 K. Works of separation are unchecked."}], "members": [{"member": "Ag", "r²SCAN": 0.181, "PBEsol": 0.221, "RPBE": 0.145}, {"member": "Al", "r²SCAN": 0.238, "PBEsol": 0.192, "RPBE": 0.169}, {"member": "Au", "r²SCAN": 0.129, "PBEsol": 0.174, "RPBE": 0.109}, {"member": "Co"}, {"member": "Cu", "r²SCAN": 0.348, "PBEsol": 0.361, "RPBE": 0.282}, {"member": "Ir", "r²SCAN": 0.604, "PBEsol": 0.658, "RPBE": 0.558}, {"member": "Ni"}, {"member": "Pd"}, {"member": "Pt"}, {"member": "Rh", "r²SCAN": 0.516, "PBEsol": 0.57, "RPBE": 0.465}]}, {"quantity": "the work of separation, in J/m²", "methods_and_checks": [{"for": ["Ag", "Al", "Au", "Cu", "Ir", "Rh"], "about": "DFT at 0 K in the DFT code, on the lowest form that a search with potentials found, but for any that was set aside. r²SCAN relaxed it, and PBEsol and RPBE are single points, scaled to their own bulk volumes. The parted faces keep the boundary's repeat, with no larger reconstruction, and may keep part of the boundary. This sort missed its lab check, of clean boundaries in metals. The median of three of our higher-energy boundaries stood for a polycrystal. The energies were measured hot, and ours are at 0 K. Works of separation are unchecked."}, {"for": ["Co", "Ni", "Pd", "Pt"], "about": "DFT at 0 K in the DFT code, on the lowest form that a search with potentials found, but for any that was set aside. The parted faces keep the boundary's repeat, with no larger reconstruction, and may keep part of the boundary. This sort missed its lab check, of clean boundaries in metals. The median of three of our higher-energy boundaries stood for a polycrystal. The energies were measured hot, and ours are at 0 K. Works of separation are unchecked."}], "members": [{"member": "Ag", "r²SCAN": 1.94, "PBEsol": 2.14, "RPBE": 1.18}, {"member": "Al", "r²SCAN": 1.95, "PBEsol": 2.06, "RPBE": 1.59}, {"member": "Au", "r²SCAN": 2.0, "PBEsol": 2.27, "RPBE": 1.22}, {"member": "Co"}, {"member": "Cu", "r²SCAN": 3.36, "PBEsol": 3.52, "RPBE": 2.4}, {"member": "Ir", "r²SCAN": 5.66, "PBEsol": 6.02, "RPBE": 4.7}, {"member": "Ni"}, {"member": "Pd"}, {"member": "Pt"}, {"member": "Rh", "r²SCAN": 4.86, "PBEsol": 5.26, "RPBE": 3.9}]}, {"quantity": "the excess volume, in Å³/Å²", "methods_and_checks": [{"for": ["Ag", "Al", "Au", "Cu", "Ir", "Rh"], "about": "DFT at 0 K in the DFT code, on the lowest form that a search with potentials found, but for any that was set aside. r²SCAN relaxed it, and PBEsol and RPBE are single points, scaled to their own bulk volumes. The parted faces keep the boundary's repeat, with no larger reconstruction, and may keep part of the boundary. This sort missed its lab check, of clean boundaries in metals. The median of three of our higher-energy boundaries stood for a polycrystal. The energies were measured hot, and ours are at 0 K. Works of separation are unchecked."}, {"for": ["Co", "Ni", "Pd", "Pt"], "about": "DFT at 0 K in the DFT code, on the lowest form that a search with potentials found, but for any that was set aside. The parted faces keep the boundary's repeat, with no larger reconstruction, and may keep part of the boundary. This sort missed its lab check, of clean boundaries in metals. The median of three of our higher-energy boundaries stood for a polycrystal. The energies were measured hot, and ours are at 0 K. Works of separation are unchecked."}], "members": [{"member": "Ag", "r²SCAN": 0.16}, {"member": "Al", "r²SCAN": 0.19}, {"member": "Au", "r²SCAN": 0.14}, {"member": "Co"}, {"member": "Cu", "r²SCAN": 0.14}, {"member": "Ir", "r²SCAN": 0.13}, {"member": "Ni"}, {"member": "Pd"}, {"member": "Pt"}, {"member": "Rh", "r²SCAN": 0.12}]}]}